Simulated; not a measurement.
{"formula": "YSn2Bi", "space_group": "P4/mmm", "property": "Mössbauer parameters", "of": {"nucleus": "119Sn"}, "method": {"name": "r²SCAN+rVV10", "program": "dft", "known_error": "In our tests its isomer shifts missed 27 measured ones by 0.12 mm/s on average, and its splittings were typically a quarter off, and too large for tin(II)."}, "notes": ["The parameters are for atoms at rest. Velocities are for the γ ray of 23.87 keV. The splitting has the sign of eQVzz, for the excited level's tabulated quadrupole moment Q of −132 mb (Stone, IAEA, INDC(NDS)-0833, 2021).", "The isomer shift is against CaSnO₃ or SnO₂, from the density at the nucleus by a straight line that is fitted to the measured shifts of 27 sites. How well it ranks similar crystals hasn't been tested.", "Spin–orbit coupling is left out, which can move the gradients at and beside Sn and Bi. In our tests it moved some heavy elements' by next to nothing, and Bi's in Bi₂Se₃ by over half."], "structure": {"cell": {"a": 4.586, "c": 5.147}, "sites": [["Y", "1a", 0, 0, 0], ["Sn", "2e", 0, 0.5, 0.5], ["Bi", "1c", 0.5, 0.5, 0]], "relaxed_in": "r²SCAN+rVV10", "starting_structure": "a calculated one from the Alexandria database"}, "values": {"sites": {"Sn": {"isomer_shift_mm_per_s": 2.58, "quadrupole_splitting_mm_per_s": -1.03, "Vzz_1e21_V_per_m2": 12.4, "asymmetry": 0.0, "Vzz_axis": "at right angles to c"}}}, "ground_state": {"method": "r²SCAN+rVV10", "program": "dft", "energy_above_hull_meV_per_atom": 164, "magnetic_order": "none"}, "notes_on_the_results": {"notes": ["By Löwdin's projections, Sn's valence shell holds 1.60 s and 2.57 p electrons, of which the p orbital along the axis of Vzz holds 0.75 electrons, and the two across it 0.91 each on average. These counts move charge from anions to cations, so they compare only between sites with like neighbours, and to about 0.03 electron. In our tests an imbalance of under 0.2 electron followed the gradient poorly. In a few test crystals an s electron was worth about +3.6 mm/s of shift, and a p electron −0.4."]}, "run_times": {"this_property": ["r²SCAN+rVV10 single point with electric field gradients, 2 runs (4 atoms): 11 s (3,600 k-points) and 17 s (9,248 k-points) on 16 vCPUs.", "r²SCAN+rVV10 single point (4 atoms, 1,936 k-points): 16 s on 4 vCPUs (AMD EPYC).", "Together these used 8.5 vCPU-minutes."]}}